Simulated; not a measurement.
{"formula": "Y8Sc", "space_group": "I4/mmm", "property": "magnetic moments under pressure", "method": {"name": "r²SCAN, from cells of slightly less and more volume with the shape and atoms relaxed, at 0 K", "program": "dft", "known_error": "In our tests of r²SCAN on three strongly magnetic metals, the net moment's fall with pressure was within 12% of the measured one in two of them, but three times too small in YFe₂, and in 29 crystals whose d ln m/d ln V was 1 or more, another meta-GGA found no magnetic order in half, and typically differed by a factor of two in the rest."}, "caution": "The crystal's structure or ground state is in some doubt; see the notes after the results.", "values": {"log_moment_slope_with_log_volume": 1.25, "hydrostatic_bulk_modulus_GPa": 38.9}, "structure": {"cell": {"a": 10.783, "c": 5.071}, "sites": [["Y", "8h", 0.3381, 0.3381, 0], ["Y", "8i", 0.3329, 0, 0], ["Sc", "2a", 0, 0, 0]], "relaxed_in": "r²SCAN", "starting_structure": "a calculated one from the Alexandria database"}, "ground_state": {"method": "r²SCAN", "program": "dft", "energy_above_hull_meV_per_atom": 76, "magnetic_order": "antiferromagnetic"}, "notes_on_the_results": {"notes": ["With 2% less and more volume (steps of 0.02 in ln V), and the shape and atoms relaxed, in the same magnetic order, the pressure changes by +0.79 and −0.76 GPa, which is a bulk modulus of 38.9 GPa. Each 1% of volume changes a by 0.35% and c by 0.31%.", "The integral of the spin density's size, which is 0.67 μB per atom, changes by −2.80% when squeezed and by +2.20% when stretched, so d ln m/d ln V is 1.25.", "The remaining notes are on the crystal's structure and ground state.", "DFT often gives a metal weak moments that the real one lacks, so this one's may not be real.", "In its magnetic order, a distortion shifts atoms by up to 0.03 Å, which is averaged out in the structure that is given."]}, "run_times": {"this_property": ["r²SCAN relaxation in a fixed cell, 9 runs (18 atoms, 180 k-points, spin-polarised): from 71 s (1 step) to 2.2 min (3 steps) on 16 vCPUs (AMD EPYC), summing to 16 min."]}}